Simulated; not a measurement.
{"formula": "CsCO3", "space_group": "P2_1/c", "property": "Bader charges", "method": {"name": "r²SCAN, with Bader's analysis of the density", "program": "our DFT code", "known_error": "In our tests on over 100 crystals, our DFT code's and VASP's mean charges of an element differed by 0.01 e in the median, and by about 0.3 e at most, in perchlorates, where our DFT code's match a calculation with all the electrons."}, "notes": ["Sites are numbered by element in the order of the structure's list, and are given only where an element's atoms differ by 0.05 e or more.", "A Bader charge is not an oxidation state: in a salt it's usually smaller, and in an alloy it also counts how the atoms share the space.", "Our own script averages the atoms' charges, and gives any maximum of the density on a bond between two like atoms of a non-metal or metalloid to those atoms.", "The remaining notes are on the crystal's structure and ground state.", "The gap in r²SCAN is typically 20 to 30% too narrow, by our tests."], "caution": "The crystal's structure or ground state is in some doubt; see the notes after the results.", "structure": {"cell": {"a": 5.334, "b": 5.989, "c": 11.178, "beta": 88.15}, "sites": [["Cs", "4e", 0.0466, 0.2157, 0.3593], ["C", "4e", 0.4523, 0.7356, 0.4], ["O", "4e", 0.2221, 0.7162, 0.3935], ["O", "4e", 0.3983, 0.1254, 0.6437], ["O", "4e", 0.4132, 0.0783, 0.0321]], "relaxed_in": "r²SCAN", "starting_structure": "a calculated one from the Alexandria database"}, "values": {"mean_charges_e": {"Cs": 0.92, "C": 2.3, "O": -1.07}, "charges_of_unlike_sites_e": {"O1": -1.32, "O2": -1.29, "O3": -0.61}, "mean_basin_volumes_Å3": {"Cs": 35.1, "C": 3.7, "O": 16.6}}, "ground_state": {"method": "r²SCAN", "program": "our DFT code", "energy_above_hull_meV_per_atom": 52, "magnetic_order": "none"}, "notes_on_the_results": {"notes": ["The remaining notes are on the crystal's structure and ground state.", "Another structure of this formula, one built by analogy with a form of RbCO₃, in space group C2/c, lies 11 meV per atom below the crystal."]}, "run_times": {"this_property": ["Our DFT code, r²SCAN single point with Bader charges (20 atoms, 120 k-points): 12 s on 16 vCPUs (Intel Xeon)."]}}